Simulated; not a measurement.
{"formula": "Ba3Sn2P4", "space_group": "P2_1/c", "property": "spin–orbit splittings at the band edges", "method": {"name": "r²SCAN with spin–orbit coupling", "program": "dft", "known_error": "In our tests on 11 semiconductors with no atom heavier than tellurium, r²SCAN's split-off energies were typically 5% under the measured ones (in Carrier and Wei, arXiv:cond-mat/0403409), while its gaps are usually too narrow, and its spin splittings have had only one test against measurement (Sakano et al., arXiv:1205.3005)."}, "notes": ["The bands, and so the gap, were made self-consistent with spin–orbit coupling, with no atom moved.", "The crystal has an inversion, which with time reversal keeps every level twofold, so no band's spins are split.", "Coordinates of k are in the reciprocal axes of the conventional cell."], "caution": "The crystal's structure or ground state is in some doubt; see the notes after the results.", "structure": {"cell": {"a": 7.915, "b": 19.515, "c": 7.745, "beta": 112.54}, "sites": [["Ba", "4e", 0.2082, 0.1823, 0.0068], ["Ba", "4e", 0.2604, 0.0664, 0.5129], ["Ba", "4e", 0.2633, 0.5597, 0.5092], ["Sn", "4e", 0.2098, 0.6217, 0.0214], ["Sn", "4e", 0.3158, 0.7421, 0.8919], ["P", "4e", 0.0014, 0.553, 0.7528], ["P", "4e", 0.0425, 0.682, 0.2125], ["P", "4e", 0.4933, 0.5647, 0.243], ["P", "4e", 0.4905, 0.2028, 0.7919]], "relaxed_in": "r²SCAN+rVV10", "starting_structure": "a calculated one from the Materials Project"}, "values": {"r²SCAN_gap_without_the_coupling_eV": 1.11, "r²SCAN_gap_with_the_coupling_eV": 1.11, "valence_top_at": "near k = (0.02, 0, −0.06)", "conduction_bottom_at": "near k = (0.49, 0.01, −0.44)", "valence_spin_splitting_meV": 0, "valence_spin_splitting_coefficient_α_eV_Å": 0, "conduction_spin_splitting_meV": 0, "conduction_spin_splitting_coefficient_α_eV_Å": 0}, "ground_state": {"method": "r²SCAN+rVV10", "program": "dft", "energy_above_hull_meV_per_atom": 0, "magnetic_order": "none"}, "notes_on_the_results": {"notes": ["Without the coupling, neither edge is a threefold level that lies clear of the other bands, so no split-off energy is given.", "The remaining notes are on the crystal's structure and ground state.", "At its size, the gap in r²SCAN+rVV10 is typically 20 to 40% too narrow, by our tests, and can be under half the real one."]}, "run_times": {"this_property": ["r²SCAN single point (36 atoms, 10 k-points): 29 s on 4 vCPUs (AMD EPYC).", "r²SCAN single point (36 atoms, 48 k-points): 23 s on 16 vCPUs (AMD EPYC).", "r²SCAN single point with band energies, 3 runs (36 atoms, 10 k-points): from 18 s (bands at 20 k-points) to 39 s (bands at 44 k-points) on 16 vCPUs (AMD EPYC), summing to 89 s.", "r²SCAN+SOC single point with band energies (36 atoms, 10 k-points, with a search for the band edges over many further k-points): 59 s on 16 vCPUs (AMD EPYC).", "Together these used 48 vCPU-minutes."]}}